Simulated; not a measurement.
{"formula": "Ba8InGe2", "space_group": "C2/m", "property": "orbital make-up of the electronic states", "method": {"name": "r²SCAN, with Löwdin's projections of the states", "program": "our DFT code", "known_error": "In our tests on 61 crystals, our DFT code and VASP agreed within 0.05 eV on a centre and 1 point on a share nine times in ten, but another choice of orbitals often changes a share by 10 to 60% of itself, and typically moves a centre by 0.1 eV, or by 0.3 for an early metal's d and 0.7 for a metal's p."}, "notes": ["Our DFT code projects the states on free atoms' orbitals, made orthogonal by Löwdin's method, and our own script averages over energy, so counts and shares are approximate.", "A shell's centre is the mean energy of the middle 80% of its filled states, over all its element's atoms, and its marks are the means around their 10% and 90% points. Its count includes its share of the bonds, so a formally empty shell has one too.", "Energies are from the Fermi level, and states are counted down to −17 eV. A shell may have gaps between its marks, so its centre is a mean and needn't be a level. Weight in a distant band can pull a mark far out, and the centre too.", "Densities of states are of both spins, and are converged to about 5%, except beside narrow peaks and in dips. Those at the Fermi level are averaged over about 0.1 eV, so beside a steep edge they take in its tail.", "The rest of the states lies in shells that aren't named, such as most elements' outer s, or in no orbital, as between the atoms. Most metals' empty p shells aren't projected on, so their neighbours' counts and shares take in part of that weight.", "The empty d shell of Ba is projected on for the shares, and not for the counts.", "The d shell of Ba is wide enough to take in part of the neighbours' states, so its weight at the Fermi level can be too high.", "These states are calculated without spin–orbit coupling, which would split Ba 5p and In 5p."], "caution": "The crystal's structure or ground state is in some doubt; see the notes after the results.", "structure": {"cell": {"a": 21.323, "b": 5.81, "c": 8.092, "beta": 102.93}, "sites": [["Ba", "4i", 0.0927, 0, 0.4425], ["Ba", "4i", 0.1695, 0, 0.9553], ["Ba", "4i", 0.2935, 0, 0.6736], ["Ba", "4i", 0.4572, 0, 0.2034], ["In", "2a", 0, 0, 0], ["Ge", "4i", 0.3022, 0, 0.2755]], "relaxed_in": "r²SCAN", "starting_structure": "a calculated one from the Alexandria database"}, "values": {"filled_shells": {"Ba 5p": {"electrons_per_atom": 6.0, "centre_eV": -14.59, "lower_mark_eV": -15.0, "upper_mark_eV": -14.2}, "In 5s": {"electrons_per_atom": 1.7, "centre_eV": -4.99, "lower_mark_eV": -5.3, "upper_mark_eV": -3.9}, "In 5p": {"electrons_per_atom": 3.5, "centre_eV": -0.89, "lower_mark_eV": -3.2, "upper_mark_eV": -0.3}, "Ge 4s": {"electrons_per_atom": 1.8, "centre_eV": -7.6, "lower_mark_eV": -7.7, "upper_mark_eV": -7.5}, "Ge 4p": {"electrons_per_atom": 4.3, "centre_eV": -1.44, "lower_mark_eV": -2.1, "upper_mark_eV": -0.8}}, "states_at_the_fermi_level_per_eV_per_atom": 0.32, "mean_states_per_eV_per_atom_in_ranges_from_the_fermi_level": {"−1.5 to 0 eV": 0.85, "−0.3 to 0 eV": 0.41, "0 to 0.3 eV": 0.53, "0 to 1.5 eV": 1.22}, "shares_at_the_fermi_level_percent": {"Ba 5d": 72, "In 5p": 9, "Ge 4p": 4, "Ge 4s": 1, "the rest": 14}, "states_at_the_fermi_level_per_eV_per_atom_of_its_element": {"Ba 5d": 0.32, "In 5s": 0.014, "In 5p": 0.3, "Ge 4s": 0.015, "Ge 4p": 0.073}}, "ground_state": {"method": "r²SCAN", "program": "our DFT code", "energy_above_hull_meV_per_atom": 58, "magnetic_order": "antiferromagnetic"}, "notes_on_the_results": {"notes": ["Within 1.5 eV of the Fermi level the density of states, per eV and atom and averaged over about 0.1 eV, is highest (1.51) at +0.75 eV. Within 1.5 eV of the Fermi level it is lowest (0.32) at the Fermi level.", "The remaining notes are on the crystal's structure and ground state.", "DFT often gives a metal weak moments that the real one lacks, so this one's may not be real."]}, "run_times": {"this_property": ["Our DFT code, r²SCAN single point with density of states, 2 runs (22 atoms, 90 k-points, 432-point k-mesh for the density of states, spin-polarised): 20 to 34 min each on 32 vCPUs.", "Our DFT code, r²SCAN single point with density of states, 2 runs (22 atoms, 90 k-points, 432-point k-mesh for the density of states, spin-polarised): 11 min each on 16 vCPUs (AMD EPYC).", "Together these used 35 vCPU-hours.", "Of these, the runs added for the analysis of the shells (methods run: r²SCAN) used 21 vCPU-hours.", "Of these, the runs added for the analysis of the Fermi level (methods run: r²SCAN) used 14 vCPU-hours.", "A calculation may also rest on runs that weren't added for it."]}}